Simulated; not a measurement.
{"series": "Responses to fields and strains: GaN with 3n Zn on cation sites and n anion vacancies, in a cell of 48 formula units, stress-free", "what_changes": "the number n", "about": "These values are gathered from the members' own records, and the series may have further members that aren't given here. A pair of members is compared in the methods that have both. The methods disagree on it if two put it in opposite orders, each by more than any stated margin, and it's otherwise too close to tell if one is within that margin. Signs are counted likewise. A percentage is null where the mean size is within the margin. Agreement between methods doesn't show that they're right.", "quantities": [{"quantity": "the wurtzite phase's static permittivity along c", "methods_and_checks": ["DFT, for one domain at 0 K, from structures that the learned potential PET-MAD proposed. Each functional has its own relaxations. Against measurements, the static permittivity of stress-free cells in r²SCAN+rVV10 had errors of +0 to +1% (2 values) in GaN."], "members": [{"member": "n = 0 (Ga48N48)", "r²SCAN+rVV10": 10.54, "r²SCAN": 10.63, "PBEsol": 11.19, "LDA": 10.7, "HSE06": 10.28}, {"member": "n = 1 (Ga45Zn3N47)", "r²SCAN+rVV10": 10.65, "r²SCAN": 10.69, "PBEsol": 11.39, "LDA": 10.91, "HSE06": 10.18}, {"member": "n = 2 (Ga42Zn6N46)", "r²SCAN+rVV10": 10.72, "r²SCAN": 10.75, "PBEsol": 11.48, "LDA": 10.98, "HSE06": 10.19}, {"member": "n = 3 (Ga39Zn9N45)", "note": "Its own record lists a doubt. In PBEsol and LDA the wurtzite phase's gap is under 0.6 eV, where a functional's error in the gap can weigh heavily on the responses.", "r²SCAN+rVV10": 10.95, "r²SCAN": 10.96, "PBEsol": 11.72, "LDA": 11.23, "HSE06": 10.38}], "agreement": {"margin": 0.05, "all methods": {"on_each_member's_sign": {"agree": 4, "disagree": 0}, "on_each_pair's_order": {"agree": 3, "disagree": 2, "too_close_to_tell": 1}}, "r²SCAN against r²SCAN+rVV10": {"on_each_member's_sign": {"agree": 4, "disagree": 0}, "on_each_pair's_order": {"agree": 6, "disagree": 0}, "mean_difference": 0.0425, "mean_absolute_difference_as_percent_of_the_mean_size": 0.4, "mean_absolute_difference_in_changes_between_members_as_percent_of_their_mean_size": 19.2}, "PBEsol against r²SCAN+rVV10": {"on_each_member's_sign": {"agree": 4, "disagree": 0}, "on_each_pair's_order": {"agree": 6, "disagree": 0}, "mean_difference": 0.73, "mean_absolute_difference_as_percent_of_the_mean_size": 6.8, "mean_absolute_difference_in_changes_between_members_as_percent_of_their_mean_size": 29.2}, "LDA against r²SCAN+rVV10": {"on_each_member's_sign": {"agree": 4, "disagree": 0}, "on_each_pair's_order": {"agree": 6, "disagree": 0}, "mean_difference": 0.24, "mean_absolute_difference_as_percent_of_the_mean_size": 2.2, "mean_absolute_difference_in_changes_between_members_as_percent_of_their_mean_size": 27.7}, "HSE06 against r²SCAN+rVV10": {"on_each_member's_sign": {"agree": 4, "disagree": 0}, "on_each_pair's_order": {"agree": 3, "disagree": 2, "too_close_to_tell": 1}, "mean_difference": -0.458, "mean_absolute_difference_as_percent_of_the_mean_size": 4.3, "mean_absolute_difference_in_changes_between_members_as_percent_of_their_mean_size": 76.2}}}, {"quantity": "the wurtzite phase's e33, in C/m²", "methods_and_checks": ["DFT, for one domain at 0 K, from structures that the learned potential PET-MAD proposed. Each functional has its own relaxations. This quantity wasn't checked against measurements in GaN."], "members": [{"member": "n = 0 (Ga48N48)", "r²SCAN+rVV10": 0.79, "r²SCAN": 0.73, "PBEsol": 0.75, "LDA": 0.81, "HSE06": 0.77}, {"member": "n = 1 (Ga45Zn3N47)", "r²SCAN+rVV10": 0.82, "r²SCAN": 0.76, "PBEsol": 0.78, "LDA": 0.84, "HSE06": 0.78}, {"member": "n = 2 (Ga42Zn6N46)", "r²SCAN+rVV10": 0.8, "r²SCAN": 0.74, "PBEsol": 0.75, "LDA": 0.81, "HSE06": 0.77}, {"member": "n = 3 (Ga39Zn9N45)", "note": "Its own record lists a doubt. In PBEsol and LDA the wurtzite phase's gap is under 0.6 eV, where a functional's error in the gap can weigh heavily on the responses.", "r²SCAN+rVV10": 0.85, "r²SCAN": 0.79, "PBEsol": 0.8, "LDA": 0.85, "HSE06": 0.82}], "agreement": {"margin": 0.015, "all methods": {"on_each_member's_sign": {"agree": 4, "disagree": 0}, "on_each_pair's_order": {"agree": 2, "disagree": 0, "too_close_to_tell": 4}}, "r²SCAN against r²SCAN+rVV10": {"on_each_member's_sign": {"agree": 4, "disagree": 0}, "on_each_pair's_order": {"agree": 5, "disagree": 0, "too_close_to_tell": 1}, "mean_difference": -0.06, "mean_absolute_difference_as_percent_of_the_mean_size": 7.4, "mean_absolute_difference_in_changes_between_members_as_percent_of_their_mean_size": 0.0}, "PBEsol against r²SCAN+rVV10": {"on_each_member's_sign": {"agree": 4, "disagree": 0}, "on_each_pair's_order": {"agree": 5, "disagree": 0, "too_close_to_tell": 1}, "mean_difference": -0.045, "mean_absolute_difference_as_percent_of_the_mean_size": 5.5, "mean_absolute_difference_in_changes_between_members_as_percent_of_their_mean_size": 20.0}, "LDA against r²SCAN+rVV10": {"on_each_member's_sign": {"agree": 4, "disagree": 0}, "on_each_pair's_order": {"agree": 4, "disagree": 0, "too_close_to_tell": 2}, "mean_difference": 0.0125, "mean_absolute_difference_as_percent_of_the_mean_size": 1.5, "mean_absolute_difference_in_changes_between_members_as_percent_of_their_mean_size": 35.0}, "HSE06 against r²SCAN+rVV10": {"on_each_member's_sign": {"agree": 4, "disagree": 0}, "on_each_pair's_order": {"agree": 3, "disagree": 0, "too_close_to_tell": 3}, "mean_difference": -0.03, "mean_absolute_difference_as_percent_of_the_mean_size": 3.7, "mean_absolute_difference_in_changes_between_members_as_percent_of_their_mean_size": 30.0}}}, {"quantity": "the wurtzite phase's d33 with its plane clamped, in pm/V", "methods_and_checks": ["DFT, for one domain at 0 K, from structures that the learned potential PET-MAD proposed. Each functional has its own relaxations. This quantity wasn't checked against measurements in GaN."], "members": [{"member": "n = 0 (Ga48N48)", "r²SCAN+rVV10": 1.96, "r²SCAN": 1.82, "PBEsol": 1.96, "LDA": 1.98, "HSE06": 1.92}, {"member": "n = 1 (Ga45Zn3N47)", "r²SCAN+rVV10": 2.2, "r²SCAN": 2.05, "PBEsol": 2.22, "LDA": 2.24, "HSE06": 2.11}, {"member": "n = 2 (Ga42Zn6N46)", "r²SCAN+rVV10": 2.3, "r²SCAN": 2.15, "PBEsol": 2.29, "LDA": 2.3, "HSE06": 2.22}, {"member": "n = 3 (Ga39Zn9N45)", "note": "Its own record lists a doubt. In PBEsol and LDA the wurtzite phase's gap is under 0.6 eV, where a functional's error in the gap can weigh heavily on the responses.", "r²SCAN+rVV10": 2.69, "r²SCAN": 2.53, "PBEsol": 2.68, "LDA": 2.64, "HSE06": 2.63}], "agreement": {"margin": 0.05, "all methods": {"on_each_member's_sign": {"agree": 4, "disagree": 0}, "on_each_pair's_order": {"agree": 6, "disagree": 0}}, "r²SCAN against r²SCAN+rVV10": {"on_each_member's_sign": {"agree": 4, "disagree": 0}, "on_each_pair's_order": {"agree": 6, "disagree": 0}, "mean_difference": -0.15, "mean_absolute_difference_as_percent_of_the_mean_size": 6.6, "mean_absolute_difference_in_changes_between_members_as_percent_of_their_mean_size": 2.6}, "PBEsol against r²SCAN+rVV10": {"on_each_member's_sign": {"agree": 4, "disagree": 0}, "on_each_pair's_order": {"agree": 6, "disagree": 0}, "mean_difference": 0.0, "mean_absolute_difference_as_percent_of_the_mean_size": 0.4, "mean_absolute_difference_in_changes_between_members_as_percent_of_their_mean_size": 4.4}, "LDA against r²SCAN+rVV10": {"on_each_member's_sign": {"agree": 4, "disagree": 0}, "on_each_pair's_order": {"agree": 6, "disagree": 0}, "mean_difference": 0.0025, "mean_absolute_difference_as_percent_of_the_mean_size": 1.2, "mean_absolute_difference_in_changes_between_members_as_percent_of_their_mean_size": 12.7}, "HSE06 against r²SCAN+rVV10": {"on_each_member's_sign": {"agree": 4, "disagree": 0}, "on_each_pair's_order": {"agree": 6, "disagree": 0}, "mean_difference": -0.0675, "mean_absolute_difference_as_percent_of_the_mean_size": 3.0, "mean_absolute_difference_in_changes_between_members_as_percent_of_their_mean_size": 7.4}}}, {"quantity": "the wurtzite phase's thickness coupling kt², in %", "methods_and_checks": ["DFT, for one domain at 0 K, from structures that the learned potential PET-MAD proposed. Each functional has its own relaxations. This quantity wasn't checked against measurements in GaN."], "members": [{"member": "n = 0 (Ga48N48)", "r²SCAN+rVV10": 1.6, "r²SCAN": 1.4, "PBEsol": 1.5, "LDA": 1.7, "HSE06": 1.6}, {"member": "n = 1 (Ga45Zn3N47)", "r²SCAN+rVV10": 1.9, "r²SCAN": 1.6, "PBEsol": 1.7, "LDA": 1.9, "HSE06": 1.8}, {"member": "n = 2 (Ga42Zn6N46)", "r²SCAN+rVV10": 1.9, "r²SCAN": 1.6, "PBEsol": 1.7, "LDA": 1.9, "HSE06": 1.9}, {"member": "n = 3 (Ga39Zn9N45)", "note": "Its own record lists a doubt. In PBEsol and LDA the wurtzite phase's gap is under 0.6 eV, where a functional's error in the gap can weigh heavily on the responses.", "r²SCAN+rVV10": 2.3, "r²SCAN": 2.0, "PBEsol": 2.0, "LDA": 2.2, "HSE06": 2.3}], "agreement": {"margin": 0.15, "all methods": {"on_each_member's_sign": {"agree": 4, "disagree": 0}, "on_each_pair's_order": {"agree": 5, "disagree": 0, "too_close_to_tell": 1}}, "r²SCAN against r²SCAN+rVV10": {"on_each_member's_sign": {"agree": 4, "disagree": 0}, "on_each_pair's_order": {"agree": 5, "disagree": 0, "too_close_to_tell": 1}, "mean_difference": -0.275, "mean_absolute_difference_as_percent_of_the_mean_size": 14.3, "mean_absolute_difference_in_changes_between_members_as_percent_of_their_mean_size": 14.3}, "PBEsol against r²SCAN+rVV10": {"on_each_member's_sign": {"agree": 4, "disagree": 0}, "on_each_pair's_order": {"agree": 5, "disagree": 0, "too_close_to_tell": 1}, "mean_difference": -0.2, "mean_absolute_difference_as_percent_of_the_mean_size": 10.4, "mean_absolute_difference_in_changes_between_members_as_percent_of_their_mean_size": 28.6}, "LDA against r²SCAN+rVV10": {"on_each_member's_sign": {"agree": 4, "disagree": 0}, "on_each_pair's_order": {"agree": 5, "disagree": 0, "too_close_to_tell": 1}, "mean_difference": 0.0, "mean_absolute_difference_as_percent_of_the_mean_size": 2.6, "mean_absolute_difference_in_changes_between_members_as_percent_of_their_mean_size": 28.6}, "HSE06 against r²SCAN+rVV10": {"on_each_member's_sign": {"agree": 4, "disagree": 0}, "on_each_pair's_order": {"agree": 5, "disagree": 0, "too_close_to_tell": 1}, "mean_difference": -0.025, "mean_absolute_difference_as_percent_of_the_mean_size": 1.3, "mean_absolute_difference_in_changes_between_members_as_percent_of_their_mean_size": 14.3}}}, {"quantity": "the wurtzite phase's C33, in GPa", "methods_and_checks": ["DFT, for one domain at 0 K, from structures that the learned potential PET-MAD proposed. Each functional has its own relaxations. Against measurements, the stiffness of stress-free cells in r²SCAN+rVV10 had errors of −2 to +5% (5 values) in GaN."], "members": [{"member": "n = 0 (Ga48N48)", "r²SCAN+rVV10": 404.0, "r²SCAN": 399.0, "PBEsol": 382.0, "LDA": 409.0, "HSE06": 401.0}, {"member": "n = 1 (Ga45Zn3N47)", "r²SCAN+rVV10": 373.0, "r²SCAN": 369.0, "PBEsol": 352.0, "LDA": 378.0, "HSE06": 372.0}, {"member": "n = 2 (Ga42Zn6N46)", "r²SCAN+rVV10": 347.0, "r²SCAN": 343.0, "PBEsol": 328.0, "LDA": 352.0, "HSE06": 345.0}, {"member": "n = 3 (Ga39Zn9N45)", "note": "Its own record lists a doubt. In PBEsol and LDA the wurtzite phase's gap is under 0.6 eV, where a functional's error in the gap can weigh heavily on the responses.", "r²SCAN+rVV10": 315.0, "r²SCAN": 312.0, "PBEsol": 299.0, "LDA": 321.0, "HSE06": 314.0}], "agreement": {"margin": 1.5, "all methods": {"on_each_member's_sign": {"agree": 4, "disagree": 0}, "on_each_pair's_order": {"agree": 6, "disagree": 0}}, "r²SCAN against r²SCAN+rVV10": {"on_each_member's_sign": {"agree": 4, "disagree": 0}, "on_each_pair's_order": {"agree": 6, "disagree": 0}, "mean_difference": -4.0, "mean_absolute_difference_as_percent_of_the_mean_size": 1.1, "mean_absolute_difference_in_changes_between_members_as_percent_of_their_mean_size": 2.0}, "PBEsol against r²SCAN+rVV10": {"on_each_member's_sign": {"agree": 4, "disagree": 0}, "on_each_pair's_order": {"agree": 6, "disagree": 0}, "mean_difference": -19.5, "mean_absolute_difference_as_percent_of_the_mean_size": 5.4, "mean_absolute_difference_in_changes_between_members_as_percent_of_their_mean_size": 6.8}, "LDA against r²SCAN+rVV10": {"on_each_member's_sign": {"agree": 4, "disagree": 0}, "on_each_pair's_order": {"agree": 6, "disagree": 0}, "mean_difference": 5.25, "mean_absolute_difference_as_percent_of_the_mean_size": 1.5, "mean_absolute_difference_in_changes_between_members_as_percent_of_their_mean_size": 1.0}, "HSE06 against r²SCAN+rVV10": {"on_each_member's_sign": {"agree": 4, "disagree": 0}, "on_each_pair's_order": {"agree": 6, "disagree": 0}, "mean_difference": -1.75, "mean_absolute_difference_as_percent_of_the_mean_size": 0.5, "mean_absolute_difference_in_changes_between_members_as_percent_of_their_mean_size": 2.4}}}]}